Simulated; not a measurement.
{"formula": "LaPd3PtB", "space_group": "P6/mmm", "property": "relaxed structure and formation energy", "method": {"name": "r²SCAN", "program": "our DFT code", "known_error": "On alloys and other crystals with few anions or none in our tests, it missed measured formation enthalpies by 0.05 eV per atom and volumes by 1.5% on average. Its competing phases and elements may have used any of our builds. Put on one zero, their energies agreed within 0.13 meV per atom in nine of ten, but about one magnetic run in fifty ended in another state."}, "notes": ["A learned potential took the relaxation's first steps, and DFT finished it. No distortion of lower symmetry was looked for, except any that an order of spins or orbitals brings, so the crystal may be unstable against one.", "The values with spin–orbit coupling rest on a further run, with no atom moved. All the others leave it out. In our tests on six compounds, our DFT code and VASP differed by 0.01 eV per atom on average in the coupling's effect on the formation energy.", "The hull is built from a list of measured and predicted phases of these elements, in the same method. Most of those were relaxed by a learned potential and then loosely by DFT, which in a few left the potential's cell as it was.", "In our tests the cohesive energies of 22 transition metals missed by 0.4 eV per atom on average, and a compound carries its elements' errors in proportion.", "The states at the Fermi level are averaged over about 0.1 eV.", "A label such as La1 counts that element's sites, in the structure's order.", "Our list of phases has no other structure of this formula, so none was compared."], "structure": {"cell": {"a": 5.477, "c": 7.64}, "sites": [["La", "1a", 0, 0, 0], ["La", "1b", 0, 0, 0.5], ["Pd", "6i", 0.5, 0, 0.303], ["Pt", "2c", "1/3", "2/3", 0], ["B", "2d", "1/3", "2/3", 0.5]], "relaxed_in": "r²SCAN", "before_relaxation": {"source": "a calculated one from the Open Quantum Materials Database", "space_group": "P6/mmm", "cell": {"a": 5.513, "c": 7.684}, "sites": [["La", "1a", 0, 0, 0], ["La", "1b", 0, 0, 0.5], ["Pd", "6i", 0.5, 0, 0.3031], ["Pt", "2c", "1/3", "2/3", 0], ["B", "2d", "1/3", "2/3", 0.5]]}}, "values": {"formation_energy_eV_per_atom": -0.708, "energy_above_hull_meV_per_atom": 34, "cohesive_energy_eV_per_atom": 5.39, "band_gap_eV": 0.0, "states_at_fermi_level_per_eV_per_atom": 0.28, "unenhanced_sommerfeld_coefficient_mJ_per_K2_per_mol_of_atoms": 0.67, "density_g_per_cm3": 11.11, "volume_Å3_per_atom": 16.54, "magnetic_order": "none", "formation_energy_with_spin_orbit_eV_per_atom": -0.695, "band_gap_with_spin_orbit_eV": 0.0, "states_at_fermi_level_with_spin_orbit_per_eV_per_atom": 0.3, "dimensions_of_bonding": 3, "is_polar": false, "nearest_neighbours_Å": {"Pd–B": 2.18, "Pd–Pt": 2.8, "La–Pd": 3.12, "La–Pt": 3.16}, "neighbours": {"La1": "6 Pt at 3.16 Å, 12 Pd at 3.59 Å and 2 La at 3.82 Å", "La2": "12 Pd at 3.12 Å, 6 B at 3.16 Å and 2 La at 3.82 Å", "Pd": "2 B at 2.18 Å (93° apart), 5 Pd (4 at 2.74 and 1 at 3.01 Å), 2 Pt at 2.80 Å and 4 La (2 at 3.12 and 2 at 3.59 Å)", "Pt": "6 Pd at 2.80 Å, 3 Pt at 3.16 Å and 3 La at 3.16 Å", "B": "6 Pd at 2.18 Å and 3 La at 3.16 Å [BPd₆La₃ tricapped trigonal prism]"}, "lowest_mixture_of_other_formulas": [{"formula": "LaPd4B", "space_group": "Pnma", "share_of_atoms": 0.667, "formation_energy_eV_per_atom": -0.677, "structure_is_by_analogy": true}, {"formula": "LaPdPt3B", "space_group": "P6/mmm", "share_of_atoms": 0.333, "formation_energy_eV_per_atom": -0.872, "structure_is_from": "OQMD"}], "energy_above_that_mixture_meV_per_atom": 34}, "notes_on_the_results": {"notes": ["The formation energy is relative to double hcp La, fcc Pd (ferromagnetic in r²SCAN, unlike the real metal; the moments lower that metal by about 10 meV per Pd atom), fcc Pt and α-rhombohedral B.", "No lower state came from starting with parallel spins.", "Its electrons could fill whole bands, but these overlap the next by at least 1.40 eV."]}, "run_times": {"relaxation_and_ground_state": ["The learned potential PET-MAD, first guess at the structure, which DFT may not use (12 atoms): 10 s on 4 vCPUs (Intel Xeon).", "Our DFT code, r²SCAN single point, 5 runs (12 atoms): from 11 s (245 k-points, light settings) to 20 s (245 k-points, spin-polarised, light settings) on 4 vCPUs (AMD EPYC), summing to 83 s.", "Our DFT code, r²SCAN relaxation, 2 runs (12 atoms): 8 s (245 k-points, 5 steps) and 11 s (567 k-points, 4 steps) on 16 vCPUs (AMD EPYC).", "Our DFT code, r²SCAN single point with band energies (12 atoms, 245 k-points, bands at 109 k-points): 12 s on 16 vCPUs (AMD EPYC).", "Our DFT code, r²SCAN single point with density of states (12 atoms, 108 k-points, 864-point k-mesh for the density of states): 17 s on 4 vCPUs (AMD EPYC).", "Our DFT code, r²SCAN+SOC single point with density of states (12 atoms, 108 k-points, 864-point k-mesh for the density of states): 21 s on 16 vCPUs (AMD EPYC).", "Together these used 21 vCPU-minutes."]}}